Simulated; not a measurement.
{"formula": "Co3PtAl4", "space_group": "P4/mmm", "property": "electric field gradients and quadrupole couplings", "method": {"name": "r²SCAN", "program": "dft", "known_error": "These runs use the DFT code's usual PAW data, as the ground state did."}, "notes": ["The gradients are for atoms at rest. Vzz is the tensor's principal value of largest size. A coupling is the size of eQVzz/h, for the isotope's tabulated quadrupole moment Q (Stone, IAEA, INDC(NDS)-0833, 2021). A site's number counts its element's sites in the structure's order.", "Spin–orbit coupling is left out, which can move the gradients at and beside Pt. In our tests it moved some heavy elements' by next to nothing, and Bi's in Bi₂Se₃ by over half.", "We haven't compared a gradient at Pt with measurement, so the known error doesn't cover it.", "The gradients are those of the magnetic state, whose order, uneven filling of the orbitals or slight distortion can give a site a gradient or an asymmetry that the structure's symmetry forbids. Where it makes a site's atoms differ, the largest is given. An NQR line leaves out the hyperfine field of that order, which would split it.", "The remaining notes are on the crystal's structure and ground state.", "r²SCAN puts the magnetic metals Cr, Fe and Co too low in energy beside many of their compounds, so one that has been made can seem unstable, most of all where that element is among its competing phases.", "r²SCAN can give a metal moments that are too large, or that the real one lacks, and can choose the wrong order."], "caution": "Some of these results are doubtful; see the notes after them.", "structure": {"cell": {"a": 4.119, "c": 5.796}, "sites": [["Co", "1a", 0, 0, 0], ["Co", "1b", 0, 0, 0.5], ["Co", "1c", 0.5, 0.5, 0], ["Pt", "1d", 0.5, 0.5, 0.5], ["Al", "4i", 0, 0.5, 0.2357]], "relaxed_in": "r²SCAN", "starting_structure": "a calculated one from the Alexandria database"}, "values": {"sites": {"Co1": {"Vzz_1e21_V_per_m2": -1.02, "asymmetry": 0.0, "isotope": "59Co", "quadrupole_coupling_size_MHz": 10.3, "highest_NQR_line_MHz": 2.21}, "Co2": {"Vzz_1e21_V_per_m2": -1.54, "asymmetry": 0.0, "isotope": "59Co", "quadrupole_coupling_size_MHz": 15.7, "highest_NQR_line_MHz": 3.36}, "Co3": {"Vzz_1e21_V_per_m2": 1.53, "asymmetry": 0.0, "isotope": "59Co", "quadrupole_coupling_size_MHz": 15.6, "highest_NQR_line_MHz": 3.34}, "Pt": {"Vzz_1e21_V_per_m2": -0.18, "asymmetry": 0.0, "Vzz_axis": "along c"}, "Al": {"Vzz_1e21_V_per_m2": 0.09, "asymmetry": 0.11, "isotope": "27Al", "quadrupole_coupling_size_MHz": 0.302, "highest_NQR_line_MHz": 0.09}}}, "ground_state": {"method": "r²SCAN", "program": "dft", "energy_above_hull_meV_per_atom": 2, "magnetic_order": "ferrimagnetic", "kind_of_order_is_decided_in_this_method": false}, "notes_on_the_results": {"notes": ["At Pt, a coarser mesh of k-points changes the gradient by 19%.", "By Löwdin's projections in the DFT code, Pt's d orbitals hold 9.04 electrons, and dxy + dx²−y² − (dxz + dyz)/2 − dz² is +0.01, with z along the axis of Vzz. These counts move charge from anions to cations, so they compare only between sites with like neighbours, and to about 0.03 electron. A positive imbalance makes Vzz more positive, but uneven p orbitals, which aren't counted, often outweigh it.", "The gradient at Pt is what is left of large parts that cancel.", "At Co1, Co2, Co3 and Al, a coarser mesh of k-points may change the gradient by up to a quarter, or by 0.04 × 10²¹ V/m² where it is small."]}, "run_times": {"this_property": ["r²SCAN single point with electric field gradients (8 atoms, 3,920 k-points, spin-polarised): 1.7 min on 4 vCPUs (Intel Xeon).", "r²SCAN single point with electric field gradients on a coarser k-mesh as a check (8 atoms, 1,936 k-points, spin-polarised): 1.7 min on 4 vCPUs (Intel Xeon).", "r²SCAN single point (8 atoms, 864 k-points, spin-polarised): 49 s on 4 vCPUs (AMD EPYC).", "Together these used 17 vCPU-minutes."]}}